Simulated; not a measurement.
{"formula": "La2SbP", "space_group": "R-3m", "property": "Mössbauer parameters", "of": {"nucleus": "121Sb"}, "method": {"name": "r²SCAN+rVV10", "program": "our DFT code", "known_error": "In our tests its isomer shifts missed 16 measured ones by 0.5 mm/s on average, and its quadrupole couplings missed 83 measured ones of various elements, three of them Sb's, by 10% in the median."}, "notes": ["The parameters are for atoms at rest. Velocities are for the γ ray of 37.13 keV. The coupling is eQVzz, for the ground level's tabulated quadrupole moment Q of −543 mb (Stone, IAEA, INDC(NDS)-0833, 2021).", "The isomer shift is against InSb, from the density at the nucleus by a straight line that is fitted to the measured shifts of 16 sites. In our tests that line put InSb itself at +0.47 mm/s, and not at zero. How well it ranks similar crystals hasn't been tested.", "Spin–orbit coupling is left out, which can move the gradients at and beside Sb. In our tests it moved some heavy elements' by next to nothing, and Bi's in Bi₂Se₃ by over half."], "values": {"sites": {"Sb": {"isomer_shift_mm_per_s": 0.97, "quadrupole_coupling_mm_per_s": 0.09, "Vzz_1e21_V_per_m2": -0.2, "asymmetry": 0, "Vzz_axis": "along c"}}}, "structure": {"cell": {"a": 4.428, "c": 21.939}, "sites": [["La", "6c", 0, 0, 0.2433], ["Sb", "3a", 0, 0, 0], ["P", "3b", 0, 0, 0.5]], "relaxed_in": "r²SCAN+rVV10", "starting_structure": "a calculated one from the Alexandria database"}, "ground_state": {"method": "r²SCAN+rVV10", "program": "our DFT code", "energy_above_hull_meV_per_atom": 30, "magnetic_order": "none"}, "repeats": [{"of": "a Mössbauer calculation", "report": ["Mössbauer parameters of ¹²¹Sb, by VASP in r²SCAN+rVV10, for the crystal at rest and without moments. Every atom is held where it was in our DFT code's calculation of the quadrupole splitting.", "Sb: quadrupole coupling eQVzz +0.08 mm/s, from Vzz = −0.186 along c and η = 0.", "Vzz is in 10²¹ V/m², and the coupling is for Q = −543 mb.", "Spin–orbit coupling is left out, which can move the gradients at and beside Sb.", "By ABINIT in r²SCAN, with every atom held where it was in our DFT code's calculation, the isomer shift of ¹²¹Sb is +1.24 mm/s at Sb. ABINIT freezes the core electrons, so it has a straight-line calibration of its own, which misses 16 measured sites by 0.62 mm/s on average.", "ABINIT's shift is for our DFT code's structure, and comes from a line of its own, fitted to nearly the same measured crystals. It leaves out the dispersion correction. The number of sites follows from the structure, which the repeat holds, so it isn't checked."]}], "notes_on_the_results": {"notes": ["By Löwdin's projections, Sb's valence shell holds 1.54 s and 3.88 p electrons, of which the p orbital along the axis of Vzz holds 1.29 electrons, and the two across it 1.29 each on average. These counts move charge from anions to cations, so they compare only between sites with like neighbours, and to about 0.03 electron. In our tests an imbalance of under 0.2 electron followed the gradient poorly. In a few test crystals an s electron was worth about −19 mm/s of shift, and a p electron +1."]}, "run_times": {"this_property": ["Our DFT code, r²SCAN+rVV10 single point with electric field gradients, 2 runs (4 atoms): 9 s (4,000 k-points) and 19 s (8,788 k-points) on 16 vCPUs (AMD EPYC).", "Our DFT code, r²SCAN+rVV10 single point (4 atoms, 1,728 k-points): 38 s on 4 vCPUs (Intel Xeon).", "Together these used 10 vCPU-minutes."]}}